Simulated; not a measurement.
{"step": "hfac* → CF3CCHC(CF3)O* + O*", "abbreviations": {"hfac": "hexafluoroacetylacetonate, C5HO2F6"}, "face": "θ-CuAl₂(001)", "about": "Part of a network of reactions for the thermal atomic layer deposition of CuAl2 on itself. The slab was cut from the crystal at rev-vdW-DF2's lattice (a = 6.044, c = 4.870 Å), and is 7.1 Å thick, with its lowest 55% of atoms held and Al outermost. In rev-vdW-DF2 it had the lowest surface energy of 29 endings of 9 low-index faces that aren't polar, each in its smallest cell, at chemical potentials midway between those of the film's equilibria with its two neighbouring solids. In rev-vdW-DF2's tests of this slab with Cl, CO and an adatom, a finer k-mesh than the energies' moved an energy of adsorption by up to 0.07 eV (5.8%), a wider cell (where the site was the same) by 0.02 eV (1.8%), and more held layers by 0.10 eV (8.0%), where the percentages are of those energies' mean size. The film is taken to be this form of the crystal, though it may grow in another, or be amorphous.", "method": "Plane-wave PAW DFT in our DFT code. rev-vdW-DF2 made the structures and vibrations, from starts that learned potentials proposed, and r²SCAN+rVV10, optB88-vdW and RPBE are single points on those structures. optB88-vdW is close kin to rev-vdW-DF2, so their agreement shows little, and RPBE has no dispersion, so it binds large fragments too weakly. A star marks what is adsorbed. Each fragment is alone in its cell on a clean face, where a film that grows is crowded and rough. Energies are electronic, with no zero-point energy unless they say so. The slab is Al80Cu30, with its lowest 60 atoms held, in a cell of 1.83 nm² by 25 Å, with a dipole correction. Its k-mesh is 2×2 shifted for structures and 3×3 for energies, which are extrapolated from a Gaussian smearing of 0.2 eV. Each energy had a search for lower electronic states. rev-vdW-DF2's also tested for a magnet, and the other methods have spin only where it found one. Wavenumbers are with the slab held still, so by the reduced mass the stretch of a bond to one of its atoms is too low, by up to about half where that atom is much the lighter. Reactants and products are each at their lowest found, and apart, from runs that aren't among those timed here. Atoms count as bonded within 1.22 times the sum of their covalent radii plus 0.1 Å, and hollows of different stacking aren't told apart.", "search": "The learned potential PET-MAD began 18 scans and 40 guesses with the bonds half made, and refined the lowest, which it also tried at 24 other places. Another learned potential climbed from 32 copies of the lowest tops. DFT tried 3 of the lowest paths, and a lower one may exist. Moves between sites and conformers are taken to be faster than the step. One calculator jumped between all these structures, which is the likely cause of any warning on its trajectory's energy.", "known_errors": ["Against 15 barriers of small molecules on Ru, Rh, Ir and NiAl, derived from measurements (three are those of functionals that match molecular beams, one of them RPBE), the mean absolute error was 0.41 eV (46% of the mean size) in rev-vdW-DF2, 0.50 (55%) in r²SCAN+rVV10, 0.35 (39%) in optB88-vdW and 0.16 (18%) in RPBE. On average rev-vdW-DF2 put the 7 from the gas 0.56 eV (77%) too low, the 5 splittings on the surface 0.29 eV (31%) too low and the 3 recombinations 0.28 eV (22%) too high. In rev-vdW-DF2, 29 differences between them of over 0.2 eV (0.87 on average) were 58% off, and 86% had the right sign. So rev-vdW-DF2 missed our pass mark (0.2 eV and 25%, with differences under 50% off and 85% right in sign). RPBE met it. Trends between faces are barely tested. No measured case had a halogen, a precursor or a large ligand, or was on Mo or a silicide.", "A random 162 steps were searched again on PET-MAD alone, about three times as hard and from another seed. In rev-vdW-DF2 its top was over 0.1 eV lower (about 14% of a typical barrier) in 24, and that much higher in 11. Only 10 of the lower ones were converged saddles that lead to the products, and those were at most 0.5 eV lower.", "As a test of the program alone, VASP made r²SCAN+rVV10 single points on the same structures for 1099 steps of smaller fragments without spin. Its barriers differed from our DFT code's by a mean 0.004 eV (0.6% of their mean size), and by at most 0.03."], "outcome": "The top is a saddle that was converged on DFT's forces, with a negative curvature along its mode. DFT relaxations from its two sides gave the structures before and after it. Those could stop at 0.05 eV/Å, so either may be a shelf and no true minimum.", "top_above_the_reactants_eV": {"rev-vdW-DF2": 0.22, "r²SCAN+rVV10": 0.23, "optB88-vdW": 0.18, "RPBE": 0.21, "range": "0.05 eV, 24% of their mean size (0.05 eV without RPBE)"}, "reaction_energy_eV": {"rev-vdW-DF2": -1.23, "r²SCAN+rVV10": -1.44, "optB88-vdW": -1.3, "RPBE": -1.35, "range": "0.21 eV, 16% of their mean size (0.21 eV without RPBE)", "signs": "agree"}, "rates": {"about": "By transition-state theory, at kT/h over the highest in free energy of the top and the two sides, with no tunnelling, diffusion or count of equivalent paths. Where two fragments meet, a constant is per site, and is to be multiplied by both coverages. The adsorbate's atoms vibrate harmonically on a rigid slab, with imaginary modes and those under 50 cm⁻¹ raised to that, which understates the entropy of what is loosely bound.", "°C": [200, 300, 400], "forward": {"rev-vdW-DF2_zero_point_change_to_the_top_eV": -0.03, "rev-vdW-DF2_prefactor_over_the_top_at_300_°C_per_s": "8.2e+12", "log10_rate_constant_per_s": {"rev-vdW-DF2": [10.9, 11.3, 11.6], "r²SCAN+rVV10": [10.7, 11.2, 11.5], "optB88-vdW": [11.3, 11.6, 11.9], "RPBE": [11.0, 11.4, 11.7], "range": [0.6, 0.4, 0.4], "range_without_RPBE": [0.6, 0.4, 0.4]}}, "backward": {"rev-vdW-DF2_zero_point_change_to_the_top_eV": -0.02, "rev-vdW-DF2_prefactor_over_the_top_at_300_°C_per_s": "2.4e+12", "log10_rate_constant_per_s": {"rev-vdW-DF2": [-2.9, -0.2, 1.7], "r²SCAN+rVV10": [-5.2, -2.1, 0.0], "optB88-vdW": [-3.2, -0.5, 1.4], "RPBE": [-4.0, -1.2, 0.9], "range": [2.3, 1.9, 1.7], "range_without_RPBE": [2.3, 1.9, 1.7]}}}, "in_rev-vdW-DF2": {"apart": {"hfac*": "O to 2 Al (×2); C to 1 Al (×2); C to 2 Al", "O*": "O to 3 Al", "CF3CCHC(CF3)O*": "O to 2 Al; C to 1 Al (×2)"}, "along_the_path": {"before": {"eV_against_the_top_on_the_structures_mesh": -0.22, "parting_C5–O6_Å": 1.51, "bonded": "O to 2 Al (×2); C to 1 Al (×2); C to 2 Al"}, "top": {"eV_against_the_top_on_the_structures_mesh": 0.0, "parting_C5–O6_Å": 1.89, "bonded": "O to 2 Al (×2); C to 1 Al (×2); C to 2 Al"}, "after": {"eV_against_the_top_on_the_structures_mesh": -1.09, "parting_C5–O6_Å": 3.05, "bonded": "O to 2 Al; C to 1 Al (×2); O to 3 Al"}}, "at_the_top": {"bonds_to_the_slab_Å": {"O1–Al(s)": [1.87, 1.95], "C2–Al(s)": [2.13], "C3–Al(s)": [2.2], "C5–Al(s)": [2.03, 2.45], "O6–Al(s)": [1.78, 1.82]}, "own_bonds_Å": {"O1–C2": 1.47, "C2–C3": 1.53, "C3–C5": 1.44, "C5–C7": 1.5, "C7–F8": 1.36, "C7–F9": 1.37, "C7–F10": 1.36, "C2–C11": 1.52, "C11–F12": 1.36, "C11–F13": 1.36, "C11–F14": 1.36}, "bader_charge_e": -4.07, "bader_charges_e": {"O1": -1.4, "C2": -0.07, "C3": -0.41, "C5": -0.4, "O6": -1.46, "C7": 1.71, "F8": -0.63, "F9": -0.65, "F10": -0.62, "C11": 1.69, "F12": -0.65, "F13": -0.62, "F14": -0.64}, "work_function_eV": {"clean": 4.06, "with_it": 4.71}, "largest_move_of_a_slab_atom_Å": 1.01, "wavenumbers_cm-1": "290i 54 57 60 65 67 85 162 174 201 220 253 286 336 356 415 435 452 467 497 519 547 566 579 629 650 679 735 773 835 877 930 1003 1043 1064 1067 1073 1140 1192 1230 1319 3000", "structure_Å": "O1 0.00 0.00 1.66; C2 1.10 0.90 2.02; C3 0.53 2.30 2.28; H4 1.04 2.85 3.08; C5 -0.89 2.48 2.13; O6 -1.01 4.04 1.08; C7 -1.69 3.06 3.26; F8 -1.10 4.10 3.90; F9 -2.94 3.49 2.88; F10 -1.89 2.08 4.19; C11 1.73 0.34 3.29; F12 2.19 -0.93 3.11; F13 0.89 0.30 4.35; F14 2.80 1.11 3.65; Al(s) 0.40 -1.03 0.14; Al(s) -1.44 1.02 0.83; Al(s) 2.41 1.13 0.36; Al(s) 0.55 3.42 0.39; Al(s) -2.36 4.41 -0.03"}}, "notes": ["Whatever has over nine atoms other than H is in a wider cell than the rest. Each energy is taken against its own cell's clean slab."], "doubts": ["Some of these results are doubtful; see the notes after them."], "notes_on_the_results": {"doubts": ["hfac* moves an atom of the slab by 0.89 Å, so it doesn't simply lie on the face as that was cut.", "CF3CCHC(CF3)O* moves an atom of the slab by 0.78 Å, so it doesn't simply lie on the face as that was cut.", "The top moves an atom of the slab by 1.01 Å, so it doesn't simply lie on the face as that was cut."]}, "run_times": ["a search for a fragment's poses with the learned potential PET-MAD (124 atoms): 1,417 s on 16 vCPUs (AMD EPYC).", "a search for a step's saddles with the learned potential PET-MAD (124 atoms): 1,168 s on 16 vCPUs (AMD EPYC).", "rev-vdW-DF2 search for a saddle and its ends in our DFT code, with the learned potential PET-MAD choosing the steps (124 atoms): 1,270 s on 16 vCPUs (AMD EPYC).", "rev-vdW-DF2 relaxation of a slab in our DFT code (110 atoms): 31 s on 16 vCPUs (AMD EPYC).", "rev-vdW-DF2 single point on a slab in our DFT code, with a search for lower electronic states, 3 runs (110 to 124 atoms): 31 to 335 s each on 16 vCPUs (AMD EPYC).", "r²SCAN+rVV10 single point on a slab in our DFT code, with a search for lower electronic states, 2 runs (110 to 124 atoms): 165 to 357 s each on 16 vCPUs (AMD EPYC).", "optB88-vdW single point on a slab in our DFT code, with a search for lower electronic states, 2 runs (110 to 124 atoms): 66 to 134 s each on 16 vCPUs (AMD EPYC).", "RPBE single point on a slab in our DFT code, with a search for lower electronic states, 2 runs (110 to 124 atoms): 41 to 87 s each on 16 vCPUs (AMD EPYC).", "searches for saddles and their ends with a learned potential, and not DFT (124 atoms): 15 s on one shared H100.", "rev-vdW-DF2 force constants of an adsorbate by finite differences in our DFT code, 3 runs (124 atoms): 735 to 971 s each on 16 vCPUs (AMD EPYC)."]}